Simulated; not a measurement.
{"defect": "C in place of O", "place": "1.4 Å from the electrode's outer plane at interface 1", "stack": "monoclinic HfO₂(010) between W(110) electrodes", "series": ["C in place of O, in a stack of monoclinic HfO₂(010) between W(110) electrodes, by its depth", "Impurities in place of O at interface 1, in a stack of monoclinic HfO₂(010) between W(110) electrodes, by the element", "C in place of O at the interface, for monoclinic HfO₂ between electrodes, by the electrode"], "model": "The clean cell has 243 atoms and an area of 107 Å², with sides of 10.6 and 10.2 Å. It repeats the electrode and the oxide with no vacuum, so it's a shorted capacitor with two interfaces, whose outer planes of metal are 21.1 Å apart. The electrode is 5 atomic planes of bcc W(110). It's strained by +1.9% and −1.6% in the plane, to fit the oxide, which has r²SCAN's lattice. The oxide has its exact formula, with no further oxygen for the electrode. From interface 1 to 2, its planes of 8 cations have 8, 16, 16, 16, 16, 16, 16 and 8 O atoms before, between and after them. The learned potential PET-MAD annealed its faces from 2200 K, with springs that kept the electrode whole and the layers from mixing. r²SCAN took the lowest of 3 such stacks, tried 14 local disturbances on it (none of the last round lowered it by over 0.06 eV), and relaxed its atoms and period. It is one model, and a real interface has many structures.", "method": "Plane-wave PAW DFT, with waves that fade out about a cutoff of 510 eV and end at 561, a shifted 2×2×1 k-mesh and 0.2 eV of Gaussian smearing, extrapolated to none. The meta-GGA r²SCAN relaxed all the atoms. The screened hybrid HSE06, the meta-GGA LAK and the GGA PBEsol are single points on its structures. Each functional's last run had a search for lower electronic states, and a free spin unless a note says otherwise. A hybrid gives the oxide the widest gap of these, and is the least suited to the metal. The learned potential PET-MAD relaxed 11 starts at this site. r²SCAN relaxed 3 of the resulting forms. Before r²SCAN's lowest form was chosen, another learned potential relaxed 64 distortions of the best so far, and r²SCAN relaxed 2 of the new forms that it gave. The lattice is the clean stack's. Every formation energy includes r²SCAN's step to a 4×4×1 mesh, which is +0.02 eV. The oxide's band edges are its bulk's in the same functional, lined up by the potential at its inner atoms. The cell is neutral, so any charge on the defect comes from the electrodes, whose Fermi level sets it. Every value is for this cell's 9.4 × 10¹³ defects per cm², with no correction to a lone defect. Inside the oxide that density favours smaller charges, lowers a positive defect's levels and raises a negative one's. No value has vibrations or temperature.", "known_errors": "Against 10 measured barriers for electrons, in stacks with stoichiometric interfaces, HSE06 was 1.34 eV off on average (42% of their size), mostly too low. That failed our check, as it did no better between like cases than predicting no change. Against 8 measured barriers for electrons, in stacks with oxidised interfaces, HSE06 was 0.80 eV off on average (25% of their size), mostly too low. That failed our check, as it did no better between like cases than predicting no change. A defect's shift of the barrier had the measured sign in 9 of 9 cases in HSE06, as a median over sites, though 7 of those medians were under 0.1 eV. No formation energy or size of a shift was checked. Where this model's barriers differ from a real gate's, a defect inside the oxide can take another charge there, and its energy differs by about its charge times that. In r²SCAN, doubling the cell's area (at one k-point) lowered the formation energies of charged defects inside the oxide by 0.07 to 0.21 eV in HfO₂ (four cases, averaging 3.5% of their mean size) and by 0.4 to 0.5 eV in SiO₂ (three, 23%). It moved two in amorphous Al₂O₃ by −0.1 and +0.7 eV, the second of which had rebuilt the small cell's glass, and two at an interface by up to 0.06 eV. A harder search, from other random starts, agreed within 0.02 eV in 22 of 23 sampled cases, and lowered one O vacancy in a glass by 1.4 eV (23%). Both used only PET-MAD. Further starts from another learned potential lowered 5 of 50 cases by over 0.1 eV, by a median of 0.4 eV (19%) and up to 4.8, and the method says whether this case had those. No search annealed, so a lower form can still be missed, above all in a glass.", "notes": ["In r²SCAN the bonding also changed over 5 Å from the defect (O225–Hf233), which is particular to this model, and the bands' shifts include that dipole."], "conventions": "A formation energy exchanges atoms with graphite and O₂ molecules. A solid element has its r²SCAN structure and no spin. Edges and peaks count from the Fermi level, and the near atoms' places from the defect, with z rising through the oxide from interface 1 to 2. The barrier runs from the Fermi level to the oxide's conduction edge. The bands' shift fades towards a far electrode because the two are shorted. The barrier's shift follows that of the bands back to the nearer interface, and a positive one raises the electrode's effective work function. A peak is one in the density of Kohn–Sham states on the oxide's atoms near the defect, between −5 and +2.8 eV, and isn't a charge transition level. An orbital of both spins that lay wholly on those atoms would count as two states.", "the_site_in_the_clean_stack_in_r²SCAN": [{"atom": "O77", "bonds_angstrom": ["Hf 2.01", "W 2.04", "W 2.21"], "bader_charge": -1.27}], "electron_barrier_of_the_clean_interface_eV": {"HSE06": 1.43, "LAK": 1.17, "r²SCAN": 1.04, "PBEsol": 0.79}, "agreement_of_the_functionals": {"formation_energy": "the same sign in all, with a spread of 0.51 eV, or 15% of its mean size", "shift_of_the_barrier": "the same sign in all, with a spread of 0.02 eV"}, "relaxed_structure": {"r²SCAN": {"bonds_angstrom": {"C244": {"W62": 2.09, "W66": 2.14, "W65": 2.21, "Hf86": 2.23, "Hf89": 2.38}}, "broken_bonds_angstrom": {"O225–Hf233": 2.91}, "largest_move_of_a_host_atom_angstrom": {"within 5 Å": 0.24, "beyond": 0.35}, "near_atoms_angstrom": {"C244": [0.0, 0.0, 0.0], "W62": [1.63, -0.56, -1.18], "W66": [-0.85, 1.47, -1.3], "W65": [-1.05, -1.23, -1.51], "Hf86": [-1.67, -0.7, 1.29], "Hf89": [1.08, 1.41, 1.58], "O99": [-0.35, 0.21, 2.7], "W63": [1.87, 2.26, -1.38], "O79": [3.38, -0.94, 0.06], "O103": [2.27, 0.31, 2.78], "W50": [0.4, 0.47, -3.58], "O94": [-1.65, -2.31, 2.49], "W61": [1.25, -3.25, -1.48], "W70": [-3.51, 0.79, -1.44], "O107": [1.09, -2.32, 2.98], "O102": [-2.96, 0.29, 2.72], "O105": [0.26, 2.67, 3.01]}}}, "other_minima_without_the_electronic_search": {"r²SCAN": [{"eV_higher": 0.15, "bonded_to": "three W and two Hf"}]}, "electrons": {"HSE06": {"oxide_edges_nearest_the_defect_in_the_clean_stack_eV": {"valence": -4.25, "conduction": 1.43}, "those_edges_as_the_layer_of_defects_shifts_them_eV": {"valence": -4.22, "conduction": 1.46}, "peaks_that_it_adds_in_that_gap": "none found", "bader_electrons_gained_by_the_electrode": -0.5, "bader_charges": {"C244": -1.8, "W62": 0.6, "W66": 0.21, "W65": 0.07, "Hf86": 2.39, "Hf89": 2.42}, "their_changes_from_the_clean_stack": {"W62": 0.17, "W66": 0.44, "W65": 0.41, "Hf86": 0.1, "Hf89": 0.09}, "spin_on_the_near_atoms_muB": 0.0, "shift_of_the_oxide's_bands_eV_by_distance_from_that_interface": {"4 Å": 0.03, "8 Å": 0.03, "11 Å": 0.02, "14 Å": 0.01, "17 Å": 0.0}}, "LAK": {"oxide_edges_nearest_the_defect_in_the_clean_stack_eV": {"valence": -3.63, "conduction": 1.17}, "those_edges_as_the_layer_of_defects_shifts_them_eV": {"valence": -3.59, "conduction": 1.21}, "peaks_that_it_adds_in_that_gap": "none found", "bader_electrons_gained_by_the_electrode": -0.57, "bader_charges": {"C244": -1.9, "W62": 0.62, "W66": 0.24, "W65": 0.1, "Hf86": 2.4, "Hf89": 2.44}, "their_changes_from_the_clean_stack": {"W62": 0.21, "W66": 0.48, "W65": 0.43, "Hf86": 0.11, "Hf89": 0.1}, "spin_on_the_near_atoms_muB": 0.21, "shift_of_the_oxide's_bands_eV_by_distance_from_that_interface": {"4 Å": 0.04, "8 Å": 0.04, "11 Å": 0.03, "14 Å": 0.01, "17 Å": 0.0}}, "r²SCAN": {"oxide_edges_nearest_the_defect_in_the_clean_stack_eV": {"valence": -3.54, "conduction": 1.04}, "those_edges_as_the_layer_of_defects_shifts_them_eV": {"valence": -3.52, "conduction": 1.07}, "peaks_that_it_adds_in_that_gap": "none found", "bader_electrons_gained_by_the_electrode": -0.49, "bader_charges": {"C244": -1.78, "W62": 0.59, "W66": 0.22, "W65": 0.07, "Hf86": 2.33, "Hf89": 2.38}, "their_changes_from_the_clean_stack": {"W62": 0.17, "W66": 0.45, "W65": 0.4, "Hf86": 0.1, "Hf89": 0.1}, "spin_on_the_near_atoms_muB": 0.0, "shift_of_the_oxide's_bands_eV_by_distance_from_that_interface": {"4 Å": 0.03, "8 Å": 0.03, "11 Å": 0.02, "14 Å": 0.0, "17 Å": -0.01}}, "PBEsol": {"oxide_edges_nearest_the_defect_in_the_clean_stack_eV": {"valence": -3.19, "conduction": 0.79}, "those_edges_as_the_layer_of_defects_shifts_them_eV": {"valence": -3.16, "conduction": 0.81}, "peaks_that_it_adds_in_that_gap": "none found", "bader_electrons_gained_by_the_electrode": -0.42, "bader_charges": {"C244": -1.66, "W62": 0.56, "W66": 0.2, "W65": 0.07, "Hf86": 2.21, "Hf89": 2.26}, "their_changes_from_the_clean_stack": {"W62": 0.14, "W66": 0.41, "W65": 0.37, "Hf86": 0.1, "Hf89": 0.1}, "spin_on_the_near_atoms_muB": 0.0, "shift_of_the_oxide's_bands_eV_by_distance_from_that_interface": {"4 Å": 0.03, "8 Å": 0.03, "11 Å": 0.02, "14 Å": 0.0, "17 Å": -0.01}}}, "run_times": ["search of the defect's forms with the learned potential PET-MAD (243 atoms): 223 s on 16 vCPUs (AMD EPYC).", "relaxation with r²SCAN, 7 runs (243 atoms): 144 to 1,688 s each on 16 vCPUs (AMD EPYC, AMD EPYC 9755, Intel Xeon, Intel Xeon 6975P-C).", "single point with r²SCAN, 4 runs (243 atoms): 370 to 1,877 s each on 32 vCPUs (AMD EPYC, Intel Xeon).", "relaxations with a learned potential, and not DFT (243 atoms): 7 s on one shared H100.", "single point with HSE06 (243 atoms): 525 s on one H200.", "run in the DFT code that needed a larger machine (243 atoms): 9,540 s on 60 vCPUs (Intel Xeon).", "single point with HSE06 (243 atoms): 300 s on one H100.", "single point with LAK, 2 runs (243 atoms): 4,608 to 7,332 s each on 32 vCPUs (AMD EPYC, AMD EPYC 9755).", "single point with PBEsol, 2 runs (243 atoms): 478 to 1,762 s each on 32 vCPUs (AMD EPYC, AMD EPYC 9755)."]}